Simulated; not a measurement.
{"formula": "Sr4BiAsO", "space_group": "I4mm", "property": "refractive index and optical absorption", "method": {"name": "r²SCAN with spin–orbit coupling, by independent particles, with the shift that would give HSE06's gap without the coupling, and without excitons, local fields or phonons", "program": "dft", "known_error": "In our tests it missed 15 measured gaps of compounds of Tl, Pb or Bi by 0.4 eV on average, mostly too low, and eight refractive indices were 4% too high."}, "notes": ["Each transition is smeared by 0.1 eV, which limits how well an onset is placed.", "The remaining notes are on the crystal's structure and ground state.", "Without spin–orbit coupling, the gap in r²SCAN+rVV10 of a compound of Pb, Bi or Po can be far wider than the real one, as it is in PbTe and Bi₂Te₃.", "With spin–orbit coupling a gap in r²SCAN+rVV10 is usually too narrow, so it needn't be nearer the real one than the gap without."], "caution": "Some of these results are doubtful; see the notes after them.", "values": {"refractive_index_at_long_wavelengths": 2.73, "electronic_permittivity": 7.47, "refractive_index_at_589_nm": 3.2, "refractive_index_at_589_nm_by_polarisation": {"across c": 3.2, "along c": 3.22}, "birefringence_at_long_wavelengths": 0.076, "birefringence_at_589_nm": 0.016, "abbe_number": null, "onset_of_direct_absorption_at_1_per_μm_eV": 1.38, "onset_above_band_gap_eV": 0.11, "onset_of_direct_absorption_at_10_per_μm_eV": 2.28, "direct_absorption_at_589_nm_per_μm": 8.5, "efficiency_of_an_ideal_solar_cell_0.5_μm_thick_by_direct_absorption_percent": 29.0}, "structure": {"cell": {"a": 4.888, "c": 17.271}, "sites": [["Sr", "2a", 0, 0, 0], ["Sr", "2a", 0, 0, 0.3514], ["Sr", "4b", 0, 0.5, 0.1586], ["Bi", "2a", 0, 0, 0.8036], ["As", "2a", 0, 0, 0.5315], ["O", "2a", 0, 0, 0.143]], "relaxed_in": "r²SCAN+rVV10", "starting_structure": "a calculated one, made by putting other elements into a structure from the Materials Project or the Crystallography Open Database and relaxing it with the learned potential PET-OMat"}, "ground_state": {"method": "r²SCAN+rVV10", "program": "dft", "energy_above_hull_meV_per_atom": 0, "magnetic_order": "none"}, "notes_on_the_results": {"notes": ["Every transition is moved up by 0.23 eV, which without the coupling would make the least direct gap 1.72 eV, as in HSE06. The coupling narrows r²SCAN's least direct gap by 0.40 eV, to 1.09 eV, which the shift makes 1.31 eV. It narrows r²SCAN's band gap by 0.39 eV, and the same change turns the 1.66 eV in HSE06 into 1.27 eV.", "Some polarisation reaches 1 per μm at 1.35 eV, and at 1.98 eV all of them do, a spread of 0.63 eV. By axis, it is first reached at 1.35 eV across c and 1.98 eV along c.", "Up to 8 eV, the mean ε₂, smoothed, has a peak of 11 at 3.7 eV.", "Light of 589 nm lies above the direct gap, so the index there is the real part of a complex one, which we haven't tested and which can change fast with the wavelength. The mean index rises by 0.1398 from 656 to 486 nm, for an Abbe number of 15.7, which doesn't count, since the crystal absorbs at or near those wavelengths.", "Sunlight (AM1.5G) offers 36.8 mA/cm² above the band gap of 1.27 eV, of which a film 500 nm thick on a mirror, with no reflection at its front, absorbs 32.5. With only the radiative loss of a perfect absorber with that gap, a film's efficiency would be 29.0%.", "Without the coupling, by the same functional and shift, absorption would reach 1 per μm at 1.72 eV, which is 0.06 eV above its band gap of 1.66 eV; the spread between polarisations would be 0.57 eV; at 589 nm the absorption would be 6.3 per μm and the index 3.25; a film's efficiency would be 26.7%."]}, "run_times": {"this_property": ["r²SCAN single point, 2 runs (7 atoms): 7 s (75 k-points) and 8 s (243 k-points) on 4 vCPUs (AMD EPYC).", "r²SCAN single point with band energies, 4 runs (7 atoms, 75 k-points): from 7 s (bands at 6 k-points) to 12 s (bands at 50 k-points) on 4 vCPUs (AMD EPYC), summing to 36 s.", "HSE06 single point with band energies (7 atoms, 64 k-points, bands at 1 k-point): 18 s on 16 vCPUs (AMD EPYC).", "r²SCAN+SOC single point with band energies (7 atoms, 75 k-points, with a search for the band edges over many further k-points): 13 s on 16 vCPUs (AMD EPYC).", "r²SCAN+SOC single point with independent-particle optics (7 atoms, 64 k-points, 8,000-point k-mesh for the optics, 114 empty bands): 14 min on 32 vCPUs (AMD EPYC).", "r²SCAN single point with independent-particle optics (7 atoms, 64 k-points, 8,000-point k-mesh for the optics, 57 empty bands): 4.0 min on 16 vCPUs (AMD EPYC).", "r²SCAN single point with independent-particle optics (7 atoms, 100 k-points, 57 empty bands): 96 s on 4 vCPUs (AMD EPYC).", "Together these used 9.1 vCPU-hours."]}}